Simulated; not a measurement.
{"series": "A free film of monoclinic (P2₁/c) ZrO2 with (010) faces, 6 layers of cations thick, bare", "what_changes": "the strain", "about": "These values are gathered from the members' own records, and the series may have further members that aren't given here. A pair of members is compared in the methods that have both. The methods disagree on it if two put it in opposite orders, each by more than any stated margin, and it's otherwise too close to tell if one is within that margin. Signs are counted likewise. A percentage is null where the mean size is within the margin. Agreement between methods doesn't show that they're right.", "quantities": [{"quantity": "the mean surface energy of its two faces, in J/m²", "methods_and_checks": ["Single points, in VASP unless another code is named, on r²SCAN+rVV10 structures that the learned potential PET-MAD searched, at 0 K with static nuclei. One-shot HSE06 is HSE06's energy and levels on r²SCAN+rVV10's orbitals, without self-consistency. r²SCAN+rVV10's bare surface energies, as means over Wulff shapes, against 17 measured on oxides, nearly all by calorimetry on powders: 28% off on average (our mark is 25%), and 7 are too large in size; the changes between them are 79% off (mark 50%), and 37 of 49 go the right way. This missed our marks. The measurements disagree too: monoclinic ZrO2 has 3.45 J/m² by its heat of solution (Radha et al., 2009), and 1.93 by that of adsorbing water (Drazin and Castro, 2015). r²SCAN+rVV10's shifts of the outer atoms, against 18 from diffraction on TiO2, Al2O3, MgO and ZnO: 64% off on average (our mark is 40%), and 12 are too large in size; 16 of 18 have the right sign. This missed our marks. A search with twice the effort, from another seed, found a lower form, by over 0.02 J/m², in 0 of 40 bare films that keep their phase. The largest gain was 0.00 J/m², or 0% of their mean surface energy. The records give the forms so found, but a film with no such start may have missed as much."], "members": [{"member": "at -3% biaxial strain", "r²SCAN+rVV10": 1.646, "r²SCAN": 1.407, "PBEsol": 1.333, "LDA": 1.571, "one-shot HSE06": 1.265, "HSE06": 1.265}, {"member": "at -1.5% biaxial strain", "r²SCAN+rVV10": 1.598, "r²SCAN": 1.371, "PBEsol": 1.305, "LDA": 1.547, "one-shot HSE06": 1.249, "HSE06": 1.249}, {"member": "at its crystal's own lattice", "r²SCAN+rVV10": 1.602, "r²SCAN": 1.388, "PBEsol": 1.331, "LDA": 1.58, "one-shot HSE06": 1.295, "HSE06": 1.296}, {"member": "at +1.5% biaxial strain", "r²SCAN+rVV10": 1.669, "r²SCAN": 1.462, "PBEsol": 1.411, "LDA": 1.675, "one-shot HSE06": 1.398, "HSE06": 1.398}, {"member": "at +3% biaxial strain", "r²SCAN+rVV10": 1.772, "r²SCAN": 1.569, "PBEsol": 1.51, "LDA": 1.775, "one-shot HSE06": 1.519, "HSE06": 1.518}, {"member": "with its lattice free", "r²SCAN+rVV10": 1.554, "r²SCAN": 1.353, "PBEsol": 1.277, "LDA": 1.489, "one-shot HSE06": 1.241, "HSE06": 1.242}], "agreement": {"margin": 0.02, "all methods": {"on_each_member's_sign": {"agree": 6, "disagree": 0}, "on_each_pair's_order": {"agree": 11, "disagree": 1, "too_close_to_tell": 3}}, "r²SCAN against r²SCAN+rVV10": {"on_each_member's_sign": {"agree": 6, "disagree": 0}, "on_each_pair's_order": {"agree": 12, "disagree": 0, "too_close_to_tell": 3}, "mean_difference": -0.215, "mean_absolute_difference_as_percent_of_the_mean_size": 13.1, "mean_absolute_difference_in_changes_between_members_as_percent_of_their_mean_size": 20.0}, "PBEsol against r²SCAN+rVV10": {"on_each_member's_sign": {"agree": 6, "disagree": 0}, "on_each_pair's_order": {"agree": 13, "disagree": 0, "too_close_to_tell": 2}, "mean_difference": -0.279, "mean_absolute_difference_as_percent_of_the_mean_size": 17.0, "mean_absolute_difference_in_changes_between_members_as_percent_of_their_mean_size": 27.8}, "LDA against r²SCAN+rVV10": {"on_each_member's_sign": {"agree": 6, "disagree": 0}, "on_each_pair's_order": {"agree": 13, "disagree": 0, "too_close_to_tell": 2}, "mean_difference": -0.034, "mean_absolute_difference_as_percent_of_the_mean_size": 2.3, "mean_absolute_difference_in_changes_between_members_as_percent_of_their_mean_size": 47.4}, "one-shot HSE06 against r²SCAN+rVV10": {"on_each_member's_sign": {"agree": 6, "disagree": 0}, "on_each_pair's_order": {"agree": 11, "disagree": 1, "too_close_to_tell": 3}, "mean_difference": -0.312, "mean_absolute_difference_as_percent_of_the_mean_size": 19.0, "mean_absolute_difference_in_changes_between_members_as_percent_of_their_mean_size": 65.3}, "HSE06 against r²SCAN+rVV10": {"on_each_member's_sign": {"agree": 6, "disagree": 0}, "on_each_pair's_order": {"agree": 11, "disagree": 1, "too_close_to_tell": 3}, "mean_difference": -0.312, "mean_absolute_difference_as_percent_of_the_mean_size": 19.0, "mean_absolute_difference_in_changes_between_members_as_percent_of_their_mean_size": 65.0}}}, {"quantity": "the film's energy over the compound's usual crystal, in meV per cation", "methods_and_checks": ["Single points, in VASP unless another code is named, on r²SCAN+rVV10 structures that the learned potential PET-MAD searched, at 0 K with static nuclei. One-shot HSE06 is HSE06's energy and levels on r²SCAN+rVV10's orbitals, without self-consistency. r²SCAN+rVV10's bare surface energies, as means over Wulff shapes, against 17 measured on oxides, nearly all by calorimetry on powders: 28% off on average (our mark is 25%), and 7 are too large in size; the changes between them are 79% off (mark 50%), and 37 of 49 go the right way. This missed our marks. The measurements disagree too: monoclinic ZrO2 has 3.45 J/m² by its heat of solution (Radha et al., 2009), and 1.93 by that of adsorbing water (Drazin and Castro, 2015). r²SCAN+rVV10's shifts of the outer atoms, against 18 from diffraction on TiO2, Al2O3, MgO and ZnO: 64% off on average (our mark is 40%), and 12 are too large in size; 16 of 18 have the right sign. This missed our marks. A search with twice the effort, from another seed, found a lower form, by over 0.02 J/m², in 0 of 40 bare films that keep their phase. The largest gain was 0.00 J/m², or 0% of their mean surface energy. The records give the forms so found, but a film with no such start may have missed as much."], "members": [{"member": "at -3% biaxial strain", "r²SCAN+rVV10": 480.0, "r²SCAN": 432.3, "PBEsol": 391.6, "LDA": 427.5, "one-shot HSE06": 391.1, "HSE06": 391.7}, {"member": "at -1.5% biaxial strain", "r²SCAN+rVV10": 443.4, "r²SCAN": 389.3, "PBEsol": 362.0, "LDA": 414.6, "one-shot HSE06": 354.7, "HSE06": 355.2}, {"member": "at its crystal's own lattice", "r²SCAN+rVV10": 446.6, "r²SCAN": 386.9, "PBEsol": 371.0, "LDA": 440.5, "one-shot HSE06": 361.1, "HSE06": 361.4}, {"member": "at +1.5% biaxial strain", "r²SCAN+rVV10": 489.0, "r²SCAN": 423.7, "PBEsol": 417.9, "LDA": 505.7, "one-shot HSE06": 407.8, "HSE06": 407.8}, {"member": "at +3% biaxial strain", "r²SCAN+rVV10": 568.9, "r²SCAN": 498.2, "PBEsol": 500.7, "LDA": 607.2, "one-shot HSE06": 493.3, "HSE06": 492.9}, {"member": "with its lattice free", "r²SCAN+rVV10": 433.3, "r²SCAN": 377.1, "PBEsol": 355.9, "LDA": 415.0, "one-shot HSE06": 345.9, "HSE06": 346.3}], "agreement": {"margin": 3.0, "all methods": {"on_each_member's_sign": {"agree": 6, "disagree": 0}, "on_each_pair's_order": {"agree": 11, "disagree": 2, "too_close_to_tell": 2}}, "r²SCAN against r²SCAN+rVV10": {"on_each_member's_sign": {"agree": 6, "disagree": 0}, "on_each_pair's_order": {"agree": 13, "disagree": 1, "too_close_to_tell": 1}, "mean_difference": -58.9, "mean_absolute_difference_as_percent_of_the_mean_size": 12.4, "mean_absolute_difference_in_changes_between_members_as_percent_of_their_mean_size": 17.9}, "PBEsol against r²SCAN+rVV10": {"on_each_member's_sign": {"agree": 6, "disagree": 0}, "on_each_pair's_order": {"agree": 15, "disagree": 0}, "mean_difference": -77.0, "mean_absolute_difference_as_percent_of_the_mean_size": 16.2, "mean_absolute_difference_in_changes_between_members_as_percent_of_their_mean_size": 15.8}, "LDA against r²SCAN+rVV10": {"on_each_member's_sign": {"agree": 6, "disagree": 0}, "on_each_pair's_order": {"agree": 13, "disagree": 1, "too_close_to_tell": 1}, "mean_difference": -8.45, "mean_absolute_difference_as_percent_of_the_mean_size": 5.6, "mean_absolute_difference_in_changes_between_members_as_percent_of_their_mean_size": 71.1}, "one-shot HSE06 against r²SCAN+rVV10": {"on_each_member's_sign": {"agree": 6, "disagree": 0}, "on_each_pair's_order": {"agree": 15, "disagree": 0}, "mean_difference": -84.5, "mean_absolute_difference_as_percent_of_the_mean_size": 17.7, "mean_absolute_difference_in_changes_between_members_as_percent_of_their_mean_size": 10.7}, "HSE06 against r²SCAN+rVV10": {"on_each_member's_sign": {"agree": 6, "disagree": 0}, "on_each_pair's_order": {"agree": 15, "disagree": 0}, "mean_difference": -84.3, "mean_absolute_difference_as_percent_of_the_mean_size": 17.7, "mean_absolute_difference_in_changes_between_members_as_percent_of_their_mean_size": 9.9}}}, {"quantity": "the film's gap, in eV", "methods_and_checks": ["Single points, in VASP unless another code is named, on r²SCAN+rVV10 structures that the learned potential PET-MAD searched, at 0 K with static nuclei. One-shot HSE06 is HSE06's energy and levels on r²SCAN+rVV10's orbitals, without self-consistency. The crystals' ionisation energies in HSE06, one-shot or self-consistent, against 9 from photoemission on oxides and GaN: 7% off on average (our mark is 10%), and 3 are too large in size; the changes between them are 71% off (mark 50%), and 24 of 27 go the right way. This missed our marks. A search with twice the effort, from another seed, found a lower form, by over 0.02 J/m², in 0 of 40 bare films that keep their phase. The largest gain was 0.00 J/m², or 0% of their mean surface energy. The records give the forms so found, but a film with no such start may have missed as much. One-shot gaps are wider than self-consistent ones by 10% in TiO2, 32% in CeO2, and within 5% of them in our other compounds that had both."], "members": [{"member": "at -3% biaxial strain", "r²SCAN+rVV10": 3.97, "one-shot HSE06": 5.17, "HSE06": 5.09}, {"member": "at -1.5% biaxial strain", "r²SCAN+rVV10": 4.02, "one-shot HSE06": 5.22, "HSE06": 5.14}, {"member": "at its crystal's own lattice", "r²SCAN+rVV10": 4.01, "one-shot HSE06": 5.22, "HSE06": 5.13}, {"member": "at +1.5% biaxial strain", "r²SCAN+rVV10": 3.95, "one-shot HSE06": 5.16, "HSE06": 5.06}, {"member": "at +3% biaxial strain", "r²SCAN+rVV10": 3.83, "one-shot HSE06": 5.05, "HSE06": 4.93}, {"member": "with its lattice free", "r²SCAN+rVV10": 4.04, "one-shot HSE06": 5.25, "HSE06": 5.16}], "agreement": {"margin": 0.05, "all methods": {"on_each_member's_sign": {"agree": 6, "disagree": 0}, "on_each_pair's_order": {"agree": 9, "disagree": 0, "too_close_to_tell": 6}}, "one-shot HSE06 against r²SCAN+rVV10": {"on_each_member's_sign": {"agree": 6, "disagree": 0}, "on_each_pair's_order": {"agree": 9, "disagree": 0, "too_close_to_tell": 6}, "mean_difference": 1.21, "mean_absolute_difference_as_percent_of_the_mean_size": 30.4, "mean_absolute_difference_in_changes_between_members_as_percent_of_their_mean_size": 10.0}, "HSE06 against r²SCAN+rVV10": {"on_each_member's_sign": {"agree": 6, "disagree": 0}, "on_each_pair's_order": {"agree": 9, "disagree": 0, "too_close_to_tell": 6}, "mean_difference": 1.11, "mean_absolute_difference_as_percent_of_the_mean_size": 28.1, "mean_absolute_difference_in_changes_between_members_as_percent_of_their_mean_size": 10.0}}}, {"quantity": "the crystal's ionisation energy through the film's faces, as their mean, in eV", "methods_and_checks": ["Single points, in VASP unless another code is named, on r²SCAN+rVV10 structures that the learned potential PET-MAD searched, at 0 K with static nuclei. One-shot HSE06 is HSE06's energy and levels on r²SCAN+rVV10's orbitals, without self-consistency. The crystals' ionisation energies in HSE06, one-shot or self-consistent, against 9 from photoemission on oxides and GaN: 7% off on average (our mark is 10%), and 3 are too large in size; the changes between them are 71% off (mark 50%), and 24 of 27 go the right way. This missed our marks. A search with twice the effort, from another seed, found a lower form, by over 0.02 J/m², in 0 of 40 bare films that keep their phase. The largest gain was 0.00 J/m², or 0% of their mean surface energy. The records give the forms so found, but a film with no such start may have missed as much. One-shot gaps are wider than self-consistent ones by 10% in TiO2, 32% in CeO2, and within 5% of them in our other compounds that had both."], "members": [{"member": "at -3% biaxial strain", "r²SCAN+rVV10": 8.27, "one-shot HSE06": 9.01, "HSE06": 9.05}, {"member": "at -1.5% biaxial strain", "r²SCAN+rVV10": 8.25, "one-shot HSE06": 8.99, "HSE06": 9.01}, {"member": "at its crystal's own lattice", "r²SCAN+rVV10": 8.08, "one-shot HSE06": 8.81, "HSE06": 8.83}, {"member": "at +1.5% biaxial strain", "r²SCAN+rVV10": 8.04, "one-shot HSE06": 8.77, "HSE06": 8.78}, {"member": "at +3% biaxial strain", "r²SCAN+rVV10": 8.11, "one-shot HSE06": 8.84, "HSE06": 8.84}, {"member": "with its lattice free", "r²SCAN+rVV10": 8.06, "one-shot HSE06": 8.79, "HSE06": 8.8}], "agreement": {"margin": 0.05, "all methods": {"on_each_member's_sign": {"agree": 6, "disagree": 0}, "on_each_pair's_order": {"agree": 9, "disagree": 0, "too_close_to_tell": 6}}, "one-shot HSE06 against r²SCAN+rVV10": {"on_each_member's_sign": {"agree": 6, "disagree": 0}, "on_each_pair's_order": {"agree": 9, "disagree": 0, "too_close_to_tell": 6}, "mean_difference": 0.733, "mean_absolute_difference_as_percent_of_the_mean_size": 9.0, "mean_absolute_difference_in_changes_between_members_as_percent_of_their_mean_size": 4.6}, "HSE06 against r²SCAN+rVV10": {"on_each_member's_sign": {"agree": 6, "disagree": 0}, "on_each_pair's_order": {"agree": 9, "disagree": 0, "too_close_to_tell": 6}, "mean_difference": 0.75, "mean_absolute_difference_as_percent_of_the_mean_size": 9.2, "mean_absolute_difference_in_changes_between_members_as_percent_of_their_mean_size": 18.3}}}, {"quantity": "the mean surface stress, in N/m", "methods_and_checks": ["Single points, in VASP unless another code is named, on r²SCAN+rVV10 structures that the learned potential PET-MAD searched, at 0 K with static nuclei. One-shot HSE06 is HSE06's energy and levels on r²SCAN+rVV10's orbitals, without self-consistency. It hasn't been checked against measurements. A search with twice the effort, from another seed, found a lower form, by over 0.02 J/m², in 0 of 40 bare films that keep their phase. The largest gain was 0.00 J/m², or 0% of their mean surface energy. The records give the forms so found, but a film with no such start may have missed as much."], "members": [{"member": "at -3% biaxial strain", "r²SCAN+rVV10": -0.67}, {"member": "at -1.5% biaxial strain", "r²SCAN+rVV10": 0.82}, {"member": "at its crystal's own lattice", "r²SCAN+rVV10": 2.73}, {"member": "at +1.5% biaxial strain", "r²SCAN+rVV10": 4.83}, {"member": "at +3% biaxial strain", "r²SCAN+rVV10": 5.55}]}]}